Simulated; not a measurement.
{"film": "amorphous La₂O₃", "guest": "Re", "charge": "+4", "method": "Plane-wave PAW DFT in our DFT code, at Γ, in fixed periodic cells with one added atom of the guest. Many starts were proposed by a learned potential, and r²SCAN found every structure here, with a cutoff of 330 eV, coarse grids and a held total spin. Energies are single points at those structures, with a free spin and the program's search for lower electronic states, in r²SCAN, r²SCAN+rVV10 and PBEsol at 570 eV, and in HSE06 and DD-PBE0 at 510 eV. (The cutoffs are smooth, and the program's warnings quote their upper ends, 10% higher.) Another method may prefer another site, spin or path than r²SCAN's. DD-PBE0 is PBE0 with 1/ε∞ of exact exchange, here 0.24. A full shell with a wide gap was tested for a magnetic state only in r²SCAN. There is no spin–orbit coupling, and no thermal or zero-point term. A cell's highest filled and lowest empty Kohn–Sham levels are given where they lie at the guest, shifted for its images, which can put them outside the gap.", "cells": "The film is modelled by 6 periodic cells, with no surface, which were chosen from 9 for a low energy and a wide gap. First the learned potential PET-MAD-S 1.6 quenched them from the melt at a median rate of about 400 K/ps, with springs to keep hot anions from pairing. r²SCAN, in an earlier build of our DFT code, then aged each by keeping whichever of over 100 local disturbances lowered it, and r²SCAN+rVV10 relaxed it to zero stress. This record uses 1 of them. Cell 1 is left out, as its film partly crystallised during the searches. Cell 2 is left out, as its film partly crystallised during the searches.", "check_against_measurements": "This film and charge haven't been checked. In the method's main check, which it missed, singly charged ions' barriers in SiO₂ and As₂Se₃ were about a quarter too low. Six looser comparisons were from 56% too low to 31% too high, and four disputed or doubtful measurements were missed by factors of 2 to 9.", "known_errors": "Cells' barriers scatter by a median 21% of their mean. A missed chain leaves a barrier too high, and a missed site too low. Searched twice as hard from another seed, 11 barriers under 2.8 eV moved by a mean of 7% (37% at worst). Higher ones are usually too high: 11 moved by a mean of 12% (39% at worst), mostly downwards. The RPA, at r²SCAN's structures, differed from 113 full shells' barriers by a mean of 4%, and VASP's r²SCAN from 14 barriers by 1%. In cells four times as large, 9 barriers at charge +1 moved by a mean of 1.4%, and 3 other saddles weren't found again. Real films have rarer and deeper traps, and other defects, than a few small cells do.", "film_alone": {"atoms_in_a_cell": {"La": 42, "O": 63}, "density_g_per_cm3": 6.12, "r²SCAN_permittivity_at_Γ_as_a_median_of_three_cells": {"static": 26.45, "optical": 4.24}, "gap_at_Γ_eV": {"r²SCAN": 3.68, "r²SCAN+rVV10": 3.57, "PBEsol": 3.22, "HSE06": 4.67, "DD-PBE0": 5.32}}, "definitions": "A cell's barrier is the highest top on the lowest chain of hops found that takes the guest from its lowest site to a site at least 10 Å away, and counts from the lowest site. The search, in r²SCAN, pulled the guest from the low sites in many directions, ran elastic bands between some of them, converged the saddles that mattered, and relaxed to both sides of each. The other methods were run only at the first site and r²SCAN's one or two highest tops, so they can miss their own highest. It's that atom's own barrier, with no field and no other defect. The charge is the whole cell's, and the barrier has no correction for its images. The film's strain energy is that of its atoms as they stand, with the guest taken away, over the untouched film. Its lasting change compares the last site with the first, each emptied and relaxed. Two of the film's atoms count as bonded up to 0.33 Å over their covalent radii's sum, unless both are Si, Ge, B or P and they share two or more N, O or C neighbours. A bond is listed as broken or made only if their distance also changes by over 0.5 Å, and a metal's contacts with metals, Si or Ge aren't listed.", "this_charge's_mean_energy_over_the_stablest_at_mid-gap_eV": {"r²SCAN": 0.41, "HSE06": 0.6}, "methods_spread_percent_of_r²SCAN's": 13, "rates": {"about": "log₁₀ of the rate a second of such a move, from each method's mean barrier, with an assumed prefactor of 10¹³ a second, no field, and the film and the charge unchanged. An error of 0.2 eV is 1.5 powers of ten at 400 °C.", "100 °C": {"r²SCAN": -77.6, "r²SCAN+rVV10": -77.6, "PBEsol": -71.8, "HSE06": -83.2, "DD-PBE0": -83.2, "r²SCAN's_slowest_and_fastest_cells": [-77.7, -77.7]}, "400 °C": {"r²SCAN": -37.2, "r²SCAN+rVV10": -37.2, "PBEsol": -34.0, "HSE06": -40.3, "DD-PBE0": -40.3, "r²SCAN's_slowest_and_fastest_cells": [-37.3, -37.3]}}, "by_cell": {"cell 3": {"search": "131 pulls and 5 bands met 154 sites and 5 converged saddles, in 11,864 force calls, of which the last 6,075 gained little or nothing.", "r²SCAN": {"first_site": {"film's_bonds_changed": {"broken": {"La–O": 8}, "made": {"La–O": 9}}, "neighbours_Å": "O 2.02, O 2.03, O 2.07, O 2.07, O 2.10, O 2.10", "guest's_Bader_charge_e": 2.17, "cell's_moment_μB": 3.0, "guest's_Hirshfeld_moment_μB": 2.1, "highest_filled_level": {"over_the_film's_valence_edge_eV": 1.31, "share_on_the_guest": 0.54}, "lowest_empty_level": {"over_the_film's_valence_edge_eV": 2.9, "share_on_the_guest": 0.43}, "film's_strain_energy_eV": 9.77, "atoms_within_3.6_Å_of_the_guest_xyz": "O -0.51 -1.26 -1.50; O -1.23 1.38 -0.84; O 1.53 0.66 -1.22; O -1.31 -0.51 1.53; O 1.14 -1.55 0.84; O 0.77 1.33 1.44; La 2.95 0.12 0.77; La -1.19 2.83 1.04; La 0.53 -3.17 -0.82"}, "highest_top": {"distance_from_the_lowest_site_Å": 5.6, "film's_bonds_changed_since_then": {"broken": {"La–O": 20}, "made": {"La–O": 24}}, "neighbours_Å": "O 1.84, O 1.89, O 1.89, O 2.08, O 2.67, La 2.87, La 2.90", "guest's_Bader_charge_e": 1.96, "cell's_moment_μB": 3.0, "guest's_Hirshfeld_moment_μB": 1.83, "highest_filled_level": {"over_the_film's_valence_edge_eV": 0.94, "share_on_the_guest": 0.47}, "lowest_empty_level": {"over_the_film's_valence_edge_eV": 2.09, "share_on_the_guest": 0.46}, "film's_strain_energy_eV": 14.36, "atoms_within_3.6_Å_of_the_guest_xyz": "O -0.01 1.81 -0.30; O -1.46 0.04 1.20; O 1.88 -0.10 0.18; O -0.41 -2.04 -0.07; O -0.84 -0.16 -2.53; La -2.58 -0.95 -0.83; La 1.28 1.66 2.00; La 1.95 -2.52 0.32"}, "hops": [{"top_eV": 2.72, "top_is": "the highest point of a pull or a band, as no saddle converged", "neighbours_at_the_top_Å": "O 1.93, O 1.97, O 1.98, O 2.04, O 2.05", "next_site_eV": 0.08, "neighbours_there_Å": "O 2.03, O 2.03, O 2.05, O 2.08, O 2.10, O 2.11", "guest_moves_Å": 0.1, "film's_largest_move_Å": 1.2}, {"top_eV": 2.88, "top_is": "the highest point of a pull or a band, as no saddle converged", "neighbours_at_the_top_Å": "O 1.98, O 2.00, O 2.03, O 2.03, O 2.13, O 2.20", "next_site_eV": 1.32, "neighbours_there_Å": "O 1.96, O 2.00, O 2.02, O 2.03, O 2.11, O 2.19", "guest_moves_Å": 2.3, "film's_largest_move_Å": 3.0, "lesser_sites_passed": 3}, {"top_eV": 4.68, "top_is": "the highest point of a pull or a band, as no saddle converged", "neighbours_at_the_top_Å": "O 1.83, O 1.87, O 1.93, O 2.08", "next_site_eV": 3.24, "neighbours_there_Å": "O 1.94, O 1.94, O 2.01, O 2.13, O 2.16, O 2.23", "guest_moves_Å": 2.9, "film's_largest_move_Å": 1.9, "lesser_sites_passed": 1}, {"top_eV": 6.71, "neighbours_at_the_top_Å": "O 1.84, O 1.89, O 1.89, O 2.08, O 2.67, La 2.87, La 2.90", "next_site_eV": 2.51, "neighbours_there_Å": "O 1.90, O 1.93, O 1.99, O 2.00, O 2.05", "guest_moves_Å": 3.6, "film's_largest_move_Å": 3.7, "lesser_sites_passed": 2}, {"top_eV": 3.51, "neighbours_at_the_top_Å": "O 1.84, O 1.84, O 1.85", "next_site_eV": 2.27, "neighbours_there_Å": "O 2.00, O 2.01, O 2.03, O 2.09, O 2.09, O 2.19", "guest_moves_Å": 2.2, "film's_largest_move_Å": 2.2, "lesser_sites_passed": 3}, {"top_eV": 6.49, "top_is": "the highest point of a pull or a band, as no saddle converged", "neighbours_at_the_top_Å": "O 1.86, O 1.88, O 1.91, O 2.02", "next_site_eV": 5.75, "neighbours_there_Å": "O 1.93, O 1.99, O 1.99, O 2.00, O 2.05", "guest_moves_Å": 1.2, "film's_largest_move_Å": 1.6}], "film's_bonds_changed_at_the_end": {"broken": {"La–O": 36}, "made": {"La–O": 39}}, "lasting_change_in_the_film_eV": 1.34}}}, "doubts": ["Some of these results are doubtful; see the notes after them."], "notes_on_the_results": {"doubts": ["In cell 3 the guest leaves the film damaged, so a lower way probably exists, which may be a collective one."]}, "run_times": ["further relaxations at one charge, in r²SCAN at the searches' cutoff, in our DFT code (106 atoms): 350 s on one H100.", "a stretch of the search for hops, in r²SCAN at the searches' cutoff, in our DFT code, 2 runs (106 atoms): 966 to 1,964 s each on one H100.", "searches for saddles and their ends with a learned potential, and not DFT, 2 runs (106 atoms): 813 to 820 s each on one shared H100.", "single points in r²SCAN, with the search for lower states, in our DFT code, 4 runs (105 to 106 atoms): 339 to 2,047 s each on 8 vCPUs (AMD EPYC 9755).", "single points in r²SCAN, then r²SCAN+rVV10, then PBEsol, with the search for lower states, in our DFT code, 2 runs (106 atoms): 452 to 743 s each on 8 vCPUs (AMD EPYC 9755).", "single points in HSE06, then DD-PBE0, with the search for lower states, in our DFT code, 2 runs (106 atoms): 41 to 49 s each on one H100.", "relaxations of the film with the guest taken out, in r²SCAN at the searches' cutoff, in our DFT code (105 atoms): 2,072 s on 4 vCPUs (AMD EPYC 9755)."]}